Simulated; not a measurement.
{"material": "amorphous Si₇₉B₁₃Al₈ oxide", "family": "silicate glasses and oxynitrides", "design": {"base": "Si", "second": "Al", "second_percent": 8, "third": "B", "third_percent": 13, "fourth": null, "fourth_percent": 0, "nitrogen": 0}, "nominal_atomic_percent": {"Al": 2.76, "B": 4.49, "O": 65.46, "Si": 27.29}, "method": "One cell of this glass, which learned potentials quenched from the melt and DFT then relaxed. One cell's values scatter about the glass's. Springs kept the hot anions from pairing. So fast a quench leaves more disorder than a real glass has, and the composition may really crystallise or unmix. VASP then calculated the cells in r²SCAN+rVV10 at one k-point, without spin. A cell counts as relaxed if no force is over 0.15 eV/Å. A learned potential proposes how the ions follow a strain or a field, and directions in which it slides are pinned. That can leave one cell's modulus a fifth too high. The moduli are Voigt's averages, an upper bound. Neighbours are counted within 1.32 times the cation's usual distance to its three nearest anions, and their means are over the cations. The mean bond length averages each kind of bond's median. The formation energy is from the elements' crystals and molecules, whose runs had their own cutoff and k-meshes, with no correction. The electrons' responses are plain r²SCAN's. The spectrum is of independent electrons on a finer mesh, with the empty bands raised by HSE06's shift. Tauc's line is fitted where α is 30,000 to 200,000 per cm, and no gap is given where it ends well below the cells' lowest transitions. The index is at 633 nm, from ε∞ in a finite field, with that spectrum's dispersion.", "check_against_measurements": {"summary": "Against measurements on dense films and bulk glasses of oxides and oxynitrides, this method's mean error, and its root-mean-square error in a change, were: density 1% low and 5% (45 cases); Young's modulus 18% low and 21% (29 cases); index 1% high and 3% (34 cases); dielectric constant κ 3% low and 37% (76 cases); Tauc gap 13% low and 23% (31 cases, and 1 with no value). Over amorphous materials of all sorts, they were 1% high and 2% for 50 bond lengths, and 1% high and 13% for 53 coordination numbers. No formation energy or thermal conductivity was compared.", "properties": {"density": {"bar": "met", "least_change_taken_as_resolved": "12%"}, "Young's modulus": {"bar": "missed, with an error in a change of 21% (23% among films), against a bar of 11% and 64% for predicting no change", "least_change_taken_as_resolved": "26%"}, "refractive index": {"bar": "missed, with an error in a change of 4.1% among films, against a bar of 3.5% and 19% for predicting no change", "least_change_taken_as_resolved": "7%"}, "dielectric constant κ": {"bar": "missed, with an error in a change of 37% (45% among films), against a bar of 15% and 90% for predicting no change", "least_change_taken_as_resolved": "57%"}, "Tauc gap": {"bar": "missed, with an error in a change of 23%, against a bar of 9% and 39% for predicting no change", "least_change_taken_as_resolved": "26%"}, "mean bond length": {"bar": "missed, with an error in a change of 2.7% among films, against a bar of 2% and 22% for predicting no change", "least_change_taken_as_resolved": "4%"}, "mean coordination number": {"bar": "missed, with an error in a change of 13% (15% among films), against a bar of 10% and 69% for predicting no change", "least_change_taken_as_resolved": "17%"}}}, "atoms_in_the_cell": {"Al": 3, "B": 3, "O": 65, "Si": 28}, "density_g_per_cm3": 2.383, "youngs_modulus_gpa": 65.631, "mean_coordination": 3.941, "mean_bond_length_angstrom": 1.614, "formation_energy_ev_per_atom": -2.929, "bulk_modulus_gpa": 36.013, "shear_modulus_gpa": 27.431, "failures": [], "structure_from_the_learned_potential": {"cubic_cell_side_angstrom": 11.081, "positions_angstrom": {"Al": [[6.477, 10.954, 8.217], [4.781, 1.423, 1.73], [7.437, 2.703, 1.473]], "B": [[4.137, 9.426, 7.416], [8.879, 4.291, 3.172], [3.38, 0.605, 7.16]], "O": [[5.743, 11.038, 1.072], [3.074, 5.747, 2.933], [7.838, 10.58, 10.331], [0.581, 1.338, 8.505], [9.594, 3.607, 4.12], [8.572, 8.133, 9.814], [10.418, 3.771, 9.206], [10.294, 1.437, 5.409], [3.288, 3.576, 4.44], [5.061, 9.365, 2.99], [1.749, 5.703, 0.587], [4.722, 3.331, 9.428], [1.269, 0.692, 3.921], [5.23, 9.77, 8.096], [6.492, 5.83, 1.533], [7.188, 2.228, 10.895], [8.202, 2.898, 6.225], [5.893, 8.336, 0.701], [9.942, 0.05, 3.18], [6.477, 6.533, 10.001], [8.658, 3.778, 1.952], [8.801, 8.444, 5.637], [6.37, 1.418, 7.463], [10.224, 8.382, 3.352], [1.645, 10.697, 10.262], [1.969, 6.459, 7.266], [5.88, 2.597, 2.187], [8.324, 7.515, 1.781], [3.578, 0.674, 2.668], [3.937, 8.139, 7.025], [3.824, 6.021, 5.471], [6.602, 7.409, 3.683], [1.65, 3.092, 10.253], [8.0, 1.447, 4.079], [3.594, 1.155, 8.421], [6.3, 4.086, 7.517], [5.597, 2.748, 5.393], [7.544, 9.969, 3.324], [10.679, 1.408, 10.636], [10.953, 9.967, 5.306], [4.368, 5.811, 8.162], [1.499, 10.27, 1.77], [5.764, 0.641, 9.79], [1.495, 8.231, 10.964], [4.237, 6.271, 0.498], [8.345, 5.502, 3.537], [1.355, 5.253, 5.003], [8.723, 5.737, 8.865], [10.284, 10.108, 9.422], [0.115, 7.422, 5.614], [3.181, 10.347, 7.036], [7.244, 7.531, 7.579], [3.388, 1.333, 6.005], [7.826, 10.107, 7.508], [9.704, 9.399, 0.796], [10.738, 5.378, 7.194], [3.721, 3.643, 7.028], [3.642, 9.556, 0.595], [1.597, 1.835, 1.516], [3.806, 1.667, 0.043], [0.094, 6.284, 9.712], [6.318, 9.151, 5.522], [7.998, 0.845, 1.552], [3.311, 3.829, 1.188], [10.735, 6.993, 1.186]], "Si": [[10.264, 8.542, 4.972], [2.886, 5.158, 4.446], [0.243, 2.537, 9.616], [9.094, 9.534, 10.365], [7.715, 6.99, 9.033], [8.351, 0.253, 3.031], [10.909, 0.263, 4.483], [9.041, 2.358, 4.975], [2.046, 9.66, 0.366], [3.138, 5.432, 1.343], [5.786, 6.732, 0.368], [4.535, 1.725, 9.579], [10.273, 5.325, 8.745], [7.446, 6.506, 2.659], [6.657, 2.749, 6.645], [9.793, 8.125, 1.826], [3.999, 2.794, 5.668], [7.542, 8.82, 6.603], [6.998, 0.642, 0.035], [4.795, 4.258, 8.078], [2.484, 2.66, 0.469], [6.37, 8.987, 3.917], [0.738, 6.805, 0.02], [0.754, 6.107, 6.257], [3.555, 6.611, 6.982], [1.989, 0.579, 2.499], [5.043, 9.527, 1.373], [0.254, 0.212, 9.676]]}}, "structure_relaxed_by_dft": {"cubic_cell_side_angstrom": 11.056, "positions_angstrom": {"Al": [[6.511, 10.931, 8.25], [4.772, 1.425, 1.729], [7.439, 2.731, 1.435]], "B": [[4.158, 9.4, 7.424], [8.889, 4.306, 3.15], [3.368, 0.586, 7.155]], "O": [[5.741, 11.015, 1.073], [3.1, 5.744, 2.936], [7.812, 10.573, 10.26], [0.587, 1.324, 8.463], [9.603, 3.622, 4.103], [8.524, 8.108, 9.786], [10.377, 3.743, 9.183], [10.275, 1.447, 5.413], [3.308, 3.555, 4.427], [5.025, 9.339, 2.969], [1.72, 5.682, 0.626], [4.683, 3.321, 9.436], [1.27, 0.667, 3.936], [5.24, 9.777, 8.113], [6.469, 5.818, 1.539], [7.222, 2.245, 10.835], [8.205, 2.936, 6.218], [5.877, 8.31, 0.676], [9.913, 0.057, 3.184], [6.457, 6.481, 9.97], [8.668, 3.787, 1.928], [8.744, 8.417, 5.589], [6.418, 1.416, 7.483], [10.198, 8.38, 3.327], [1.637, 10.664, 10.23], [1.97, 6.488, 7.23], [5.884, 2.605, 2.144], [8.265, 7.546, 1.781], [3.573, 0.683, 2.672], [3.999, 8.112, 7.024], [3.851, 5.991, 5.475], [6.574, 7.406, 3.697], [1.633, 3.069, 10.235], [7.989, 1.486, 4.064], [3.569, 1.154, 8.41], [6.285, 4.082, 7.535], [5.61, 2.728, 5.408], [7.498, 9.979, 3.317], [10.637, 1.376, 10.596], [10.902, 9.937, 5.315], [4.332, 5.79, 8.178], [1.504, 10.228, 1.772], [5.746, 0.659, 9.792], [1.485, 8.198, 10.945], [4.215, 6.244, 0.482], [8.348, 5.518, 3.517], [1.381, 5.236, 4.992], [8.705, 5.72, 8.822], [10.259, 10.059, 9.358], [0.082, 7.382, 5.583], [3.174, 10.298, 7.046], [7.2, 7.505, 7.549], [3.392, 1.308, 5.992], [7.832, 10.073, 7.496], [9.67, 9.401, 0.77], [10.741, 5.335, 7.173], [3.718, 3.623, 7.018], [3.642, 9.547, 0.558], [1.564, 1.815, 1.528], [3.779, 1.646, 0.064], [0.1, 6.249, 9.682], [6.275, 9.165, 5.518], [7.988, 0.856, 1.533], [3.291, 3.806, 1.199], [10.66, 6.978, 1.155]], "Si": [[10.219, 8.514, 4.95], [2.913, 5.139, 4.441], [0.234, 2.512, 9.583], [9.063, 9.513, 10.31], [7.682, 6.959, 8.998], [8.323, 0.279, 3.024], [10.879, 0.261, 4.492], [9.038, 2.386, 4.966], [2.042, 9.629, 0.357], [3.127, 5.412, 1.349], [5.765, 6.704, 0.358], [4.501, 1.712, 9.576], [10.251, 5.294, 8.714], [7.415, 6.512, 2.663], [6.67, 2.751, 6.662], [9.747, 8.128, 1.806], [4.006, 2.769, 5.661], [7.505, 8.801, 6.581], [6.994, 0.662, 0.029], [4.773, 4.244, 8.086], [2.456, 2.641, 0.484], [6.33, 8.989, 3.911], [0.721, 6.775, 0.022], [0.76, 6.092, 6.233], [3.565, 6.601, 6.976], [1.983, 0.563, 2.509], [5.034, 9.507, 1.349], [0.249, 0.19, 9.627]]}}, "run_times": ["melt and quench on the learned potential PET-MAD-S 1.6 (with VASP's single points, to correct its pressure), 6 runs (99 to 101 atoms): 3,811 to 7,491 s each on 4 vCPUs (AMD EPYC, Intel Xeon).", "r²SCAN+rVV10 relaxation in VASP, 6 runs (99 to 101 atoms): 210 to 999 s each on 16 vCPUs (AMD EPYC, Intel Xeon).", "r²SCAN response to a field in VASP, 4 runs (99 to 101 atoms): 1,143 to 1,663 s each on 16 vCPUs (AMD EPYC).", "r²SCAN response to a field in VASP (again, by damped steps, as the Born charges had missed their sum rule), 3 runs (99 to 101 atoms): 1,218 to 2,412 s each on 16 vCPUs (AMD EPYC, Intel Xeon).", "r²SCAN+rVV10 force constants in VASP, 4 runs (99 to 101 atoms): 699 to 860 s each on 16 vCPUs (AMD EPYC, Intel Xeon).", "r²SCAN+rVV10 elastic constants in VASP, 6 runs (99 to 101 atoms): 517 to 1,302 s each on 16 vCPUs (AMD EPYC, Intel Xeon).", "HSE06 levels in VASP, 4 runs (99 to 101 atoms): 117 to 181 s each on 16 vCPUs (AMD EPYC, Intel Xeon).", "r²SCAN optical spectrum in VASP, 4 runs (99 to 101 atoms): 416 to 718 s each on 16 vCPUs (AMD EPYC, Intel Xeon)."]}